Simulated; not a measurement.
{"formula": "Fe7(PO4)6", "space_group": "P-1", "property": "Bader charges", "method": {"name": "r²SCAN+U (U = 2.5 eV on Fe), with Bader's analysis of the density", "program": "our DFT code", "known_error": "In our tests on over 100 crystals, our DFT code's and VASP's mean charges of an element differed by 0.01 e in the median, and by about 0.3 e at most, in perchlorates, where our DFT code's match a calculation with all the electrons."}, "notes": ["Sites are numbered by element in the order of the structure's list, and are given only where an element's atoms differ by 0.05 e or more.", "A Bader charge is not an oxidation state: in a salt it's usually smaller, and in an alloy it also counts how the atoms share the space.", "Our own script averages the atoms' charges, and gives any maximum of the density on a bond between two like atoms of a non-metal or metalloid to those atoms.", "The remaining notes are on the crystal's structure and ground state.", "In our tests on oxides, the gap in r²SCAN with a U missed measured ones by 0.5 eV on average, and was about as often too wide as too narrow.", "r²SCAN+U can choose the wrong magnetic order, or give one to a crystal that really has none."], "values": {"mean_charges_e": {"Fe": 1.83, "P": 3.89, "O": -1.51}, "charges_of_unlike_sites_e": {"Fe1": 1.59, "Fe2": 2.05, "Fe3": 1.53, "Fe4": 2.02, "O1": -1.51, "O2": -1.5, "O3": -1.54, "O4": -1.51, "O5": -1.49, "O6": -1.5, "O7": -1.49, "O8": -1.53, "O9": -1.5, "O10": -1.52, "O11": -1.48, "O12": -1.51}, "mean_basin_volumes_Å3": {"Fe": 9.0, "P": 2.7, "O": 13.9}}, "structure": {"cell": {"a": 6.39, "b": 7.972, "c": 9.355, "alpha": 105.17, "beta": 108.33, "gamma": 101.52}, "sites": [["Fe", "1a", 0, 0, 0], ["Fe", "2i", 0.0446, 0.7228, 0.5294], ["Fe", "2i", 0.2817, 0.8108, 0.289], ["Fe", "2i", 0.3834, 0.4527, 0.1142], ["P", "2i", 0.0931, 0.5949, 0.8335], ["P", "2i", 0.2289, 0.1515, 0.7679], ["P", "2i", 0.3992, 0.2314, 0.3699], ["O", "2i", 0.0203, 0.1901, 0.6572], ["O", "2i", 0.0661, 0.5508, 0.6552], ["O", "2i", 0.1152, 0.7892, 0.9177], ["O", "2i", 0.1219, 0.5331, 0.1618], ["O", "2i", 0.2107, 0.9523, 0.7048], ["O", "2i", 0.2256, 0.2018, 0.9394], ["O", "2i", 0.2505, 0.2803, 0.4628], ["O", "2i", 0.2766, 0.0383, 0.2406], ["O", "2i", 0.3092, 0.5412, 0.9163], ["O", "2i", 0.3668, 0.7617, 0.5073], ["O", "2i", 0.4479, 0.365, 0.2852], ["O", "2i", 0.4559, 0.2699, 0.773]], "relaxed_in": "r²SCAN+U (U = 2.5 eV on Fe)", "starting_structure": "a calculated one from the Materials Project"}, "ground_state": {"method": "r²SCAN+U", "program": "our DFT code", "energy_above_hull_meV_per_atom": 0, "magnetic_order": "antiferromagnetic"}, "run_times": {"this_property": ["Our DFT code, r²SCAN+U single point with Bader charges (74 atoms, 48 k-points, spin-polarised): 7.1 min on 16 vCPUs (AMD EPYC)."]}}